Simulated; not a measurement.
{"formula": "Sc3Zn3O", "space_group": "Fd-3m", "property": "surface energy and work function", "of": {"face": "(1 1 0)", "terminations": ["half a plane of Zn, with 2 Sc at 0.22 Å beneath it as cut", "half a plane of Zn, with Sc2Zn3O at 1.37 Å beneath it as cut"]}, "method": {"name": "r²SCAN on a slab", "program": "dft", "known_error": "In our r²SCAN tests, work functions were 0.2 eV too low on average and up to 0.7 (37 faces of 16 crystals), and five elements' mean surface energies within 21% of measurement; compounds' are untested."}, "notes": ["The surface stress is rough: in our test on one face of a metal, it went from 0.8 to 1.9 N/m with the mesh and the thickness.", "The cut leaves half of one plane on each side, and a face that ends in a whole plane can have very different values.", "The cut breaks 21.8 Sc–Zn (2.86 to 3.08 Å), 19.8 Sc–Sc (3.17 to 3.18 Å), 9.9 Zn–Zn (2.57 to 2.74 Å) and 5.9 Sc–O (2.24 Å) bonds per nm², for the two new faces together.", "The slab's two sides differ, so its energy and stress are their means, and any pair of numbers is in the order of the terminations.", "The slab is bare and stoichiometric. A learned potential (PET-OMat) chose its cut and starting positions, from which r²SCAN relaxed it, with its middle held. A reconstruction may have been missed, and no other thickness was tried."], "structure": {"origin_choice": 2, "cell": {"a": 11.955}, "sites": [["Sc", "48f", 0.4367, 0.125, 0.125], ["Zn", "16c", 0, 0, 0], ["Zn", "32e", 0.2061, 0.2061, 0.2061], ["O", "16d", 0.5, 0.5, 0.5]], "relaxed_in": "r²SCAN", "starting_structure": "a calculated one from the Alexandria database", "slab": {"atoms": 84, "thickness_A": 12.7, "surface_cell": {"a": 8.45, "b": 11.96, "gamma": 90.0}}}, "values": {"mean_surface_energy_J_per_m2": 1.62, "work_function_eV": [3.27, 3.61], "mean_tensile_surface_stress_averaged_over_directions_N_per_m": 1.4, "outer_atoms_move_out_from_slab_middle_A": [{"Zn": -0.13}, {"Zn": -0.21}]}, "ground_state": {"method": "r²SCAN", "program": "dft", "energy_above_hull_meV_per_atom": 0, "magnetic_order": "none"}, "notes_on_the_results": {"notes": ["Another cut of this face gives 1.56 J/m², as the mean of its two sides."]}, "run_times": {"this_property": ["The learned potential PET-OMat, first guess at the structure, which DFT may not use (28 atoms): 9 s on 4 vCPUs (AMD EPYC).", "The learned potential PET-OMat, screening and relaxations of candidate slabs, 4 runs: from 68 s (at most 112 atoms, 1 face) to 4.5 min (at most 112 atoms, 6 faces) on 16 vCPUs (AMD EPYC), summing to 9.5 min.", "r²SCAN relaxation in a fixed cell (56 atoms, 25 k-points, cell with vacuum, 6 steps): 3.7 min on 4 vCPUs (Intel Xeon 6975P-C).", "r²SCAN relaxation in a fixed cell, 3 runs (cell with vacuum): from 75 s (56 atoms, 25 k-points, 5 steps) to 3.5 min (56 atoms, 25 k-points, 7 steps) on 16 vCPUs, summing to 7.0 min.", "r²SCAN relaxation in a fixed cell (84 atoms, 20 k-points, cell with vacuum, 5 steps): 8 s on one H100 GPU.", "r²SCAN single point, 5 runs: from 2.4 min (56 atoms, 49 k-points, cell with vacuum) to 9.6 min (28 atoms, 560 k-points) on 4 vCPUs, summing to 27 min.", "r²SCAN single point, 3 runs (cell with vacuum): from 58 s (56 atoms, 49 k-points) to 1.7 min (84 atoms, 35 k-points) on 16 vCPUs (AMD EPYC), summing to 4.3 min.", "Together these used 7.6 vCPU-hours and 8 s of an H100.", "These runs were for 5 cuts of its faces together."]}}